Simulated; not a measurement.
{"formula": "K2CuF4", "space_group": "Cmce", "property": "lattice thermal conductivity", "of": {"temperature_K": 300}, "method": {"name": "the phonons' Boltzmann equation with three-phonon, four-phonon and isotope scattering but none by spins, and wave-like tunnelling between branches, on forces from r²SCAN", "program": "The DFT code, phono3py 4.13 and FourPhonon 1.3, with our own scripts for the force constants", "known_error": "In our tests near 300 K, some in PBEsol, crystals that were too anharmonic for this method or had imaginary modes came out at 0.3 to 4 times the measured value."}, "notes": ["The forces are those of the ferromagnetic state that was calculated, at 0 K. Heat that the spins carry is left out, and so is their scattering of phonons. That scattering would lower the lattice's part, above all where the spins are disordered. In our test at 300 K, MnF₂, MnO and MnTe, and NiO and Fe₂O₃ with a U, came out at 0.7 to 1.4 times their measured conductivities, but Cr₂O₃ at 3.4 times.", "An element's sites are numbered in the order in which the structure lists them.", "Wavevectors q are in the reciprocal axes of the conventional cell.", "The remaining notes are on the crystal's structure and ground state.", "r²SCAN can choose the wrong magnetic order, or give one to a crystal that really has none."], "caution": "Some of these results are doubtful; see the notes after them.", "structure": {"cell": {"a": 12.695, "b": 5.835, "c": 5.835}, "sites": [["K", "8d", 0.3584, 0, 0], ["Cu", "4a", 0, 0, 0], ["F", "8d", 0.1531, 0, 0], ["F", "8f", 0, 0.2304, 0.2304]], "relaxed_in": "r²SCAN", "starting_structure": "a measured one from the Crystallography Open Database"}, "values": {"conductivity_W_per_m_K": null}, "ground_state": {"method": "r²SCAN", "program": "dft", "energy_above_hull_meV_per_atom": 0, "magnetic_order": "ferromagnetic", "kind_of_order_is_decided_in_this_method": false}, "notes_on_the_results": {"notes": ["The conductivity isn't settled, since at 300 K the calculated widths of its phonons are on average 10.3% of their frequencies, and we trust this perturbation theory only up to 8%. Without four-phonon scattering, whose calculated rates are unsure once they are so high, the mean width would be 5.7%. The fitted force constants give no imaginary phonon.", "The solution itself came to 1.35 W/(m K), as a mean over directions. That and the figures below may be far off, and count as no values. In our tests, crystals that were too anharmonic mostly came out at 0.4 to 0.9 times their measured conductivities, but CuI at 4 times. The force constants were fitted to the forces in 100 randomly displaced supercells, with Born charges found by perturbation theory with PBEsol+U, on the crystal as relaxed in that, with a U of 7 eV on Cu.", "By direction, the solution came to 1.15 W/(m K) along a, 1.51 along b and 1.39 along c.", "The heat capacity is 2.43 MJ/(m³ K). In displacements as large as classical thermal motion's, the cubic forces are 25% of the harmonic ones. The strongest bonds set that figure, which says little of a loosely held atom. Over all the modes, most of which carry little heat, the phonons' widths are on average 10.3% of their frequencies, and would be 5.7% without four-phonon scattering. Four-phonon collisions make 26% of the scattering of those that carry the heat.", "Half of the heat is carried by phonons below 41 cm⁻¹, and nine tenths below 160, in a spectrum that reaches 519 and whose widest gap runs from 344 to 395. Half is carried by free paths of over 9.3 nm, in modes that hold 0.71% of the heat capacity. Half is carried by phonons that are faster than 2.2 km/s, and half by those that live longer than 3.4 ps. These medians follow whichever modes still carry the heat, so more scattering can raise them.", "By frequency, in steps of 50 cm⁻¹ from zero, the shares of the heat are 56, 26, 7, 3, 1 and 1%, with 5% above 300. By branch, counted from the lowest at each wavevector, the first 6 carry 33, 25, 15, 3, 5 and 1%, and the other 36 together 20%.", "These are the 8 modes with the largest shares of the heat on this mesh of 486 wavevectors, each with its number of equivalent wavevectors, its frequency, speed and lifetime, and their joint share: branch 2 at q = (1/3, 0, 0), ×2, 18 cm⁻¹, 2.0 km/s, 58 ps, 4.1%; branch 1 at q = (0, 1/9, 0), ×2, 14 cm⁻¹, 2.2 km/s, 64 ps, 3.7%; branch 1 at q = (1/3, 0, 0), ×2, 18 cm⁻¹, 1.9 km/s, 47 ps, 3.2%; branch 1 at q = (0, 1/9, 1/9), ×4, 20 cm⁻¹, 2.3 km/s, 25 ps, 2.8%; branch 1 at q = (1/3, 1/9, 0), ×4, 26 cm⁻¹, 2.5 km/s, 16 ps, 2.8%; branch 3 at q = (0, 1/9, 1/9), ×4, 41 cm⁻¹, 4.5 km/s, 5.9 ps, 2.5%; branch 1 at q = (1/3, 0, 1/9), ×4, 26 cm⁻¹, 2.5 km/s, 14 ps, 2.4%; branch 3 at q = (0, 1/9, 0), ×2, 29 cm⁻¹, 4.4 km/s, 10 ps, 2.3%. The modes nearest Γ also stand for the longer waves that the mesh misses, so their shares, and those of the lowest frequencies, depend on the mesh. The four-phonon rates are sampled at random, so the lifetime and share of a mode that is scattered mostly that way can be far off.", "It would be 47% higher without four-phonon scattering, the same with one isotope of each element, and 1% higher by relaxation times. Tunnelling between modes gives 24% of it, or 0.33 W/(m K), which is left out of the shares of the heat above. Our own correction for the longest sound waves, which phono3py's mesh samples poorly, gives 12% of the conductivity. In grains of 100 nm, whose walls scatter every phonon, it is 1.16 W/(m K), or 86% as much. That includes 0.33 W/(m K) of tunnelling, which was calculated again with the walls' scattering added to the modes' widths. Of the heat in those grains, tunnelling aside, half is carried below 50 cm⁻¹ and nine tenths below 191, and the lowest three branches carry 66%. With tunnelling, the conductivity within such a grain is 0.95 W/(m K) along a, 1.29 along b and 1.23 along c. Tunnelling isn't calculated again for the mean values without four-phonon scattering and with one isotope of each element, but is held at 0.33 W/(m K).", "By the fitted force constants, the lowest optical mode at Γ is 54 cm⁻¹, with 77% of its kinetic energy on F (50% on F1 and 27% on F2) and 23% on K; and the lowest mode of the waves that double the cell, at the zone-boundary point q = (1, 0, 0), is 39 cm⁻¹, moving the atoms mostly along c, with 35% of its kinetic energy on F (20% on F2 and 16% on F1), 33% on Cu and 32% on K. Under 40 cm⁻¹ the fit can be off by tens of cm⁻¹, and can hide a weak instability. A mode can be low because its atoms are heavy, so these shares needn't show which atom is held most loosely.", "At 300 K its phonons are strongly damped. Heat then also shifts their frequencies, which is left out, and can change the value by a third or more.", "A separate calculation of its harmonic spectrum, by frozen waves, found no imaginary mode at its own wavevectors.", "The remaining notes are on the crystal's structure and ground state.", "The magnetic order is undecided, since the lowest states are too close to rank with confidence.", "Without a U, the gap in r²SCAN of a compound with moments on an open d shell can be several times too narrow."]}, "run_times": {"this_property": ["Drawing of randomly displaced supercells: 2 s on 4 vCPUs (AMD EPYC).", "r²SCAN single point, 104 runs (spin-polarised): from 8 s (42 atoms, 2×2×2 k-mesh) to 56 s (70 atoms, 18 k-points) on 16 vCPUs (AMD EPYC), summing to 41 min.", "PBEsol+U single point, 5 runs (14 atoms, spin-polarised): from 9 s (36 k-points, light settings) to 27 s (200 k-points) on 4 vCPUs (AMD EPYC), summing to 71 s.", "PBEsol+U search for the lowest filling of the orbitals, 2 runs (14 atoms, 3×3×3 k-mesh, spin-polarised, light settings): 7 to 53 s each on 4 vCPUs (AMD EPYC).", "PBEsol+U relaxation (14 atoms, 48 k-points, spin-polarised, 5 steps): 21 s on 4 vCPUs (AMD EPYC).", "PBEsol+U single point with band energies, 2 runs (14 atoms, 200 k-points, spin-polarised): 15 s (bands at 77 k-points) and 16 s (bands at 42 k-points) on 16 vCPUs (AMD EPYC).", "PBEsol+U DFPT permittivity and Born charges with their ground state (14 atoms, 48 k-points, further k-points of its own for the field's response, spin-polarised): 20 s on 16 vCPUs (AMD EPYC).", "phono3py and FourPhonon, phonon Boltzmann transport with three-phonon scattering and randomly sampled four-phonon processes, after a fit of force constants to given forces (14 atoms, 486 three-phonon q-points): 4.8 min on 16 vCPUs (AMD EPYC).", "Together these used 13 vCPU-hours."]}}